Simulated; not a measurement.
{"formula": "Sr5Ag2O8", "space_group": "I4/mmm", "property": "phonon spectrum", "method": {"name": "harmonic phonons by finite displacements in r²SCAN", "program": "The DFT code for the forces and phonopy 4.13 for the interpolation, with our own scripts for the force constants and sums", "known_error": "In our tests of r²SCAN on insulators without moments, the highest optical frequency at Γ, without any longitudinal shift, was typically 1.3% from the measured one (91 crystals) and the entropy at 298 K 1.2% (62), with nine in ten within about 6 and 4%, but one soft polar mode was 30% too low."}, "notes": ["The force constants are from frozen waves at 4 distinct wavevectors, on a superlattice that is at least 12 Å across.", "The LO–TO splitting is from Born charges and ε∞ found by perturbation theory with r²SCAN.", "The optical frequencies at Γ are without the shift of the longitudinal modes.", "The sums over the modes are given whether or not the crystal survives to each temperature, and leave out anharmonicity and thermal expansion.", "An instability between the calculated wavevectors could be missed, as could a weak one to a uniform strain.", "The Debye temperature is that of a Debye spectrum with the same mean frequency, and can lie far from the usual one, which rests on the sound waves.", "The dispersion's lines are in the reciprocal axes of the conventional cell, and run from Γ up to the wave that doubles the primitive cell. A point with * is interpolated, which is least sure for the lowest branches, and can make a real mode imaginary. At ζ = 0 the longitudinal modes have their shift for that direction.", "Wavevectors q are in the reciprocal axes of the conventional cell. After ≡ comes the shortest equivalent one.", "The remaining notes are on the crystal's structure and ground state.", "In our tests on oxides and fluorides of Cu or Ag that is beyond divalent, the gap in r²SCAN was typically 45 to 65% narrower than HSE06's, which may itself be too wide."], "structure": {"cell": {"a": 8.317, "c": 6.498}, "sites": [["Ag", "4d", 0, 0.5, 0.25], ["Sr", "2a", 0, 0, 0], ["Sr", "8h", 0.2772, 0.2772, 0], ["O", "16n", 0, 0.2573, 0.238]], "relaxed_in": "r²SCAN", "starting_structure": "a calculated one, made by putting other elements into a structure from the Materials Project or the Crystallography Open Database and relaxing it with the learned potential PET-OMat"}, "values": {"has_imaginary_modes": false, "highest_frequency_cm-1": 612, "optical_frequencies_at_gamma_cm-1": [79, 82, 96, 102, 102, 105, 107, 133, 141, 141, 153, 164, 167, 167, 180, 180, 188, 188, 231, 231, 234, 235, 275, 285, 328, 328, 342, 342, 345, 354, 356, 358, 358, 453, 455, 498, 499, 514, 514, 527, 527, 556], "highest_longitudinal_frequency_at_gamma_cm-1": 601, "frequencies_at_zone_boundary_cm-1": {"q = (1/2, 1/2, 0)": [43, 51, 59, 61, 87, 88, 107, 112, 113, 122, 130, 146, 147, 151, 159, 178, 179, 180, 180, 185, 192, 194, 231, 244, 254, 257, 277, 317, 326, 326, 349, 352, 360, 363, 387, 411, 432, 475, 478, 478, 492, 513, 540, 550, 612], "q = (0, 0, 1) ≡ (1, 0, 0)": [64, 64, 79, 90, 90, 104, 109, 121, 123, 123, 123, 123, 140, 164, 164, 166, 166, 173, 187, 189, 195, 201, 201, 214, 274, 277, 278, 310, 310, 323, 354, 356, 356, 362, 391, 391, 425, 444, 522, 522, 524, 529, 534, 534, 537], "q = (1/2, 0, 1/2)": [66, 73, 83, 87, 93, 97, 108, 123, 129, 136, 137, 146, 149, 157, 159, 161, 163, 163, 180, 181, 185, 242, 251, 257, 259, 297, 300, 303, 308, 338, 340, 341, 342, 382, 391, 391, 399, 465, 473, 519, 520, 521, 527, 547, 571]}, "dispersion_cm-1": {"(ζ, 0, 0)": {"ζ = 0": [0, 0, 0, 79, 82, 96, 102, 105, 107, 108, 133, 141, 141, 153, 164, 167, 170, 180, 180, 188, 231, 231, 234, 235, 237, 275, 285, 328, 328, 342, 345, 354, 355, 357, 358, 371, 453, 455, 498, 499, 514, 514, 527, 556, 601], "ζ = 1/2*": [41, 64, 72, 84, 89, 92, 100, 109, 119, 121, 132, 136, 139, 141, 158, 160, 171, 179, 182, 189, 211, 216, 217, 238, 252, 262, 277, 327, 334, 335, 342, 347, 351, 354, 388, 401, 430, 462, 473, 505, 518, 528, 534, 541, 591], "ζ = 1": [64, 64, 79, 90, 90, 104, 109, 121, 123, 123, 123, 123, 140, 164, 164, 166, 166, 173, 187, 189, 195, 201, 201, 214, 274, 277, 278, 310, 310, 323, 354, 356, 356, 362, 391, 391, 425, 444, 522, 522, 524, 529, 534, 534, 537]}, "(ζ, ζ, 0)": {"ζ = 0": [0, 0, 0, 79, 82, 96, 102, 105, 107, 108, 133, 141, 141, 153, 164, 167, 170, 180, 180, 188, 231, 231, 234, 235, 237, 275, 285, 328, 328, 342, 345, 354, 355, 357, 358, 371, 453, 455, 498, 499, 514, 514, 527, 556, 601], "ζ = 1/4*": [24, 29, 73, 75, 80, 89, 97, 109, 113, 128, 129, 131, 144, 144, 158, 172, 173, 180, 183, 185, 211, 222, 231, 244, 250, 261, 276, 327, 329, 335, 347, 349, 350, 361, 378, 388, 446, 462, 483, 487, 514, 514, 536, 548, 607], "ζ = 1/2": [43, 51, 59, 61, 87, 88, 107, 112, 113, 122, 130, 146, 147, 151, 159, 178, 179, 180, 180, 185, 192, 194, 231, 244, 254, 257, 277, 317, 326, 326, 349, 352, 360, 363, 387, 411, 432, 475, 478, 478, 492, 513, 540, 550, 612]}, "(0, 0, ζ)": {"ζ = 0": [0, 0, 0, 79, 82, 99, 102, 102, 105, 107, 141, 141, 153, 153, 164, 167, 167, 180, 180, 188, 188, 231, 231, 234, 235, 285, 328, 328, 342, 342, 345, 354, 355, 358, 358, 428, 453, 455, 498, 500, 514, 514, 527, 527, 556], "ζ = 1/2*": [53, 53, 81, 101, 106, 106, 108, 109, 120, 131, 131, 143, 160, 160, 163, 163, 167, 171, 172, 172, 180, 220, 259, 259, 284, 286, 305, 305, 313, 331, 338, 347, 347, 363, 363, 409, 433, 451, 511, 518, 525, 525, 528, 528, 542], "ζ = 1": [64, 64, 79, 90, 90, 104, 109, 121, 123, 123, 123, 123, 140, 164, 164, 166, 166, 173, 187, 189, 195, 201, 201, 214, 274, 277, 278, 310, 310, 323, 354, 356, 356, 362, 391, 391, 425, 444, 522, 522, 524, 529, 534, 534, 537]}}, "density_of_states": {"bin_width_cm-1": 40, "percent_of_modes": [1, 6, 12, 14, 13, 5, 7, 5, 11, 5, 3, 4, 6, 6, 2, 0]}, "mean_frequency_cm-1": 266, "mean_frequency_by_element_cm-1": {"Ag": 198, "Sr": 137, "O": 364}, "debye_temperature_of_the_mean_frequency_K": 511, "widest_gap_cm-1": 0, "zero_point_energy_meV_per_atom": 49.5, "vibrational_free_energy_meV_per_atom": {"50 K": 49, "100 K": 47, "200 K": 34, "298 K": 12, "600 K": -95, "1000 K": -295}, "vibrational_entropy_J_per_K_mol_atoms": {"50 K": 2.2, "100 K": 7.4, "200 K": 17.6, "298 K": 25.5, "600 K": 41.4, "1000 K": 53.8}, "isochoric_heat_capacity_J_per_K_mol_atoms": {"50 K": 4.6, "100 K": 10.9, "200 K": 18.1, "298 K": 21.2, "600 K": 23.9, "1000 K": 24.5}, "isochoric_specific_heat_at_298_K_J_per_g_K": 0.407, "mean_on_site_force_constant_N_per_m": {"Ag": 379, "Sr": 114, "O": 139}, "rms_displacement_along_one_axis_at_298_K_Å": {"Ag": 0.073, "Sr": 0.09, "O": 0.092}, "rms_displacement_along_one_axis_at_0_K_Å": {"Ag": 0.034, "Sr": 0.041, "O": 0.059}, "rms_displacement_by_axis_at_298_K_Å": {"Ag": {"c": 0.078, "perpendicular to c": 0.07}, "Sr": {"c": 0.091, "perpendicular to c": 0.09}, "O": {"c": 0.096, "perpendicular to c": 0.089}}}, "ground_state": {"method": "r²SCAN", "program": "dft", "energy_above_hull_meV_per_atom": 0, "magnetic_order": "none"}, "notes_on_the_results": {"notes": ["The zone's boundary is listed only where a wave doubles the cell. The softest mode there has 44% of its kinetic energy on Sr, 36% on Ag and 19% on O, and moves the atoms mostly perpendicular to c.", "The spectrum has no gap wider than 6 cm⁻¹."]}, "run_times": {"this_property": ["r²SCAN single point, 36 runs: from 10 s (15 atoms, 128 k-points) to 30 s (30 atoms, 64 k-points) on 16 vCPUs (AMD EPYC), summing to 13 min.", "r²SCAN DFPT permittivity and Born charges with their ground state (15 atoms, 96 k-points, further k-points of its own for the field's response): 23 s on 16 vCPUs (AMD EPYC).", "phonopy, phonon spectrum and thermal properties from given force constants (15 atoms): 5 s on 4 vCPUs (AMD EPYC).", "phonopy, phonon density of states from given force constants (15 atoms): 3 s on 4 vCPUs (AMD EPYC).", "phonopy, phonon dispersion from given force constants (15 atoms): 2 s on 4 vCPUs (AMD EPYC).", "Together these used 3.6 vCPU-hours."]}}